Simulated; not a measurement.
{"formula": "Au3Zn4Ga", "space_group": "P4/mmm", "property": "optical response and colour of a metal", "method": {"name": "r²SCAN", "program": "dft", "known_error": "In our tests on 21 metals, its reflectance near 633 nm missed the measured one by 4 percentage points in the median, but by 19 to 28 in copper, TiN and AuAl₂, and in an earlier test by 38 in VN."}, "notes": ["The spectrum is that of independent particles, without local fields or spin–orbit coupling. The free electrons' damping isn't calculated, but taken as 0.1 eV. The transitions between bands are smeared by 0.1 eV, and their lifetimes, which would smooth peaks and dips, are left out.", "A reflectance is a flat surface's at normal incidence, and the colour is that of its mirror reflection in daylight. They and ε are means over polarisations. The film is free-standing and has that mean ε, and the sunlight is AM1.5G. The sphere is far smaller than the wavelength, and a value for a range is a mean over photon energy. The dip is the lowest clear local minimum from 390 to 750 nm, and its place is only rough.", "r²SCAN puts the filled d bands of Au too high, so any transitions from them begin too low, in a true metal by some tenths of an eV.", "The lowest plasmon is taken as the first energy at which ε₁ rises through zero with an ε₂ under 2, or under 5 if that zero is sharp. The strongest peak of energy loss can lie far higher. Over 8 eV ε₁ often grazes zero, so the plasmon can be many eV wide, and another zero could have counted. Its energy hasn't been tested against measurement."], "structure": {"cell": {"a": 3.367, "c": 11.075}, "sites": [["Au", "1a", 0, 0, 0], ["Au", "2g", 0, 0, 0.2573], ["Zn", "2h", 0.5, 0.5, 0.1271], ["Zn", "2h", 0.5, 0.5, 0.3776], ["Ga", "1b", 0, 0, 0.5]], "relaxed_in": "r²SCAN", "starting_structure": "a calculated one from the Alexandria database"}, "values": {"unscreened_plasma_energy_of_free_electrons_eV": 7.62, "least_unscreened_plasma_energy_over_polarisations_eV": 6.41, "polarisation_of_plasmon_and_onset": "across c", "lowest_plasmon_eV": 11.47, "interband_onset_eV": null, "reflectance_percent": {"450 nm": 76, "550 nm": 75, "633 nm": 75, "650 nm": 74}, "permittivity_at_633_nm": {"ε1": -19, "ε2": 23}, "dip_in_reflectance": {"wavelength_nm": 680, "reflectance_percent": 74}, "interband_ε2": {"0.5 eV": 109, "0.75 eV": 82, "1 eV": 47, "1.25 eV": 39, "1.5 eV": 23, "2 eV": 22, "3 eV": 10, "5 eV": 3.3}, "plasmonic_quality_−ε1/ε2_at_633_nm": 0.86, "colour_CIELAB": {"L*": 89, "a*": 0, "b*": -1, "C*": 1}, "sunlight_absorbed_by_an_opaque_piece_percent": 20, "daylight_through_a_10_nm_film_percent": 17, "width_of_hyperbolic_range_eV": 0.0, "absorption_of_a_small_sphere_in_water_um2_per_um3": {"400 to 700 nm": 8.4, "700 to 1350 nm": 2.4}, "mean_interband_ε2_from_800_to_2500_nm": 56}, "ground_state": {"method": "r²SCAN", "program": "dft", "energy_above_hull_meV_per_atom": 64, "magnetic_order": "none"}, "notes_on_the_results": {"notes": ["The free electrons' plasma energy is 7.62 eV (8.2 across c and 6.4 along c). The plasmon is given for light polarised across c, where the crystal conducts best. With the transitions between bands, the lowest plasmon lies at 11.47 eV, where that polarisation's ε₁ rises through zero and ε₂, with the free electrons' part, is 1.6.", "For light polarised across c, the ε₂ of the transitions between bands is already over 1 at 0.3 eV, the lowest energy that is looked at, so no onset is given. A clear window, in which it stays under 1 just above the plasmon, is looked for only where the plasmon lies under 5 eV.", "At 633 nm, by axis, ε is −28 + 20i across c and −3.2 + 28i along c. Depending on the polarisation, it reflects 81% across c and 61% along c, a contrast of 20 points.", "The absorption of a small sphere of it in water has no strong, clear peak between 0.5 and 5 eV, but rises to 156 μm² per μm³ by 5 eV. The sphere's plasmon needs ε₁ near −3.5 and a small ε₂."]}, "run_times": {"this_property": ["r²SCAN single point with independent-particle optics (8 atoms, 486 k-points, 99 bands, k·p interpolation between the k-points): 60 s on 4 vCPUs (AMD EPYC)."]}}